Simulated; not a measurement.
{"formula": "La2O2(O2)", "space_group": "Immm", "property": "phonon spectrum", "method": {"name": "harmonic phonons by finite displacements in r²SCAN", "program": "The DFT code for the forces and phonopy 4.13 for the interpolation, with our own scripts for the force constants and sums", "known_error": "In our tests of r²SCAN on insulators without moments, the highest optical frequency at Γ, without any longitudinal shift, was typically 1.3% from the measured one (91 crystals) and the entropy at 298 K 1.2% (62), with nine in ten within about 6 and 4%, but one soft polar mode was 30% too low."}, "notes": ["The force constants are from frozen waves at 12 distinct wavevectors, on a superlattice that is at least 11 Å across.", "The LO–TO splitting is from Born charges and ε∞ found by perturbation theory with r²SCAN.", "The sums over the modes are given whether or not the crystal survives to each temperature, and leave out anharmonicity and thermal expansion.", "An instability between the calculated wavevectors could be missed, as could a weak one to a uniform strain.", "The Debye temperature is that of a Debye spectrum with the same mean frequency, and can lie far from the usual one, which rests on the sound waves.", "Wavevectors q are in the reciprocal axes of the conventional cell.", "The remaining notes are on the crystal's structure and ground state.", "The gap in r²SCAN is typically 20 to 30% too narrow, by our tests."], "caution": "Some of these results are doubtful; see the notes after them.", "structure": {"cell": {"a": 3.738, "b": 4.418, "c": 12.002}, "sites": [["La", "4i", 0, 0, 0.3513], ["O", "4g", 0, 0.331, 0], ["O", "4j", 0.5, 0, 0.2301]], "relaxed_in": "r²SCAN", "starting_structure": "a calculated one from the Alexandria database"}, "values": {"has_imaginary_modes": false, "highest_frequency_cm-1": 869, "optical_frequencies_at_gamma_cm-1": [113, 127, 171, 179, 200, 217, 219, 225, 295, 296, 315, 394, 429, 465, 868], "frequencies_at_zone_boundary_cm-1": {"q = (0, 0, 1)": [17, 52, 106, 111, 128, 166, 179, 182, 217, 218, 292, 296, 308, 361, 395, 430, 536, 868], "q = (0, 1/2, 1/2)": [69, 83, 97, 122, 157, 176, 194, 202, 229, 231, 242, 335, 342, 346, 348, 494, 518, 869], "q = (1/2, 0, 1/2)": [98, 102, 102, 112, 159, 189, 205, 214, 216, 228, 243, 337, 344, 366, 369, 452, 472, 867], "q = (1/2, 1/2, 0)": [119, 123, 138, 151, 197, 202, 209, 217, 222, 240, 256, 285, 285, 289, 292, 518, 530, 868]}, "dispersion_cm-1": {"(ζ, 0, 0)": {"ζ = 0": [0, 0, 0, 113, 127, 171, 200, 217, 219, 225, 231, 296, 315, 394, 429, 465, 514, 868], "ζ = 1/4*": [64, 66, 117, 124, 153, 167, 199, 204, 224, 224, 234, 309, 319, 391, 412, 446, 503, 868], "ζ = 1/2": [94, 97, 103, 123, 159, 184, 203, 209, 225, 228, 243, 336, 345, 367, 368, 449, 474, 867], "ζ = 3/4*": [69, 89, 99, 110, 169, 173, 178, 211, 221, 223, 227, 309, 326, 401, 414, 431, 481, 868], "ζ = 1": [17, 52, 106, 111, 128, 166, 179, 182, 217, 218, 292, 296, 308, 361, 395, 430, 536, 868]}, "(0, ζ, 0)": {"ζ = 0": [0, 0, 0, 113, 127, 175, 179, 200, 217, 219, 225, 295, 315, 394, 429, 465, 521, 868], "ζ = 1/4*": [13, 51, 75, 109, 153, 179, 202, 205, 216, 221, 225, 311, 324, 376, 380, 495, 517, 869], "ζ = 1/2": [75, 83, 97, 109, 167, 176, 186, 215, 229, 231, 233, 332, 345, 346, 348, 494, 518, 869], "ζ = 3/4*": [74, 74, 101, 109, 146, 165, 172, 214, 226, 228, 242, 308, 313, 382, 386, 448, 530, 868], "ζ = 1": [17, 52, 106, 111, 128, 166, 179, 182, 217, 218, 292, 296, 308, 361, 395, 430, 536, 868]}, "(0, 0, ζ)": {"ζ = 0": [0, 0, 0, 113, 127, 171, 179, 217, 219, 225, 295, 296, 315, 348, 394, 429, 537, 868], "ζ = 1/4*": [6, 19, 38, 112, 124, 173, 179, 217, 219, 220, 294, 296, 314, 350, 394, 430, 537, 868], "ζ = 1/2": [11, 36, 74, 110, 118, 177, 179, 204, 217, 218, 293, 296, 311, 355, 394, 430, 537, 868], "ζ = 3/4*": [15, 48, 107, 108, 113, 179, 181, 182, 217, 218, 292, 296, 309, 359, 395, 430, 537, 868], "ζ = 1": [17, 52, 106, 111, 128, 166, 179, 182, 217, 218, 292, 296, 308, 361, 395, 430, 536, 868]}}, "density_of_states": {"bin_width_cm-1": 50, "percent_of_modes": [1, 9, 12, 15, 23, 5, 11, 6, 2, 4, 6, 0, 0, 0, 0, 0, 0, 6]}, "mean_frequency_cm-1": 280, "mean_frequency_by_element_cm-1": {"La": 144, "O": 348}, "debye_temperature_of_the_mean_frequency_K": 538, "widest_gap_cm-1": 330, "branch_groups": [{"branches": 17, "range_cm-1": [0, 537], "kinetic_energy_percent": {"O": 65, "La": 35}}, {"branches": 1, "range_cm-1": [867, 869], "kinetic_energy_percent": {"O": 100}}], "zero_point_energy_meV_per_atom": 52.1, "vibrational_free_energy_meV_per_atom": {"50 K": 52, "100 K": 50, "200 K": 37, "298 K": 16, "600 K": -88, "1000 K": -283}, "vibrational_entropy_J_per_K_mol_atoms": {"50 K": 1.8, "100 K": 6.7, "200 K": 16.8, "298 K": 24.6, "600 K": 40.4, "1000 K": 52.7}, "isochoric_heat_capacity_J_per_K_mol_atoms": {"50 K": 4.0, "100 K": 10.7, "200 K": 18.0, "298 K": 21.0, "600 K": 23.7, "1000 K": 24.5}, "isochoric_specific_heat_at_298_K_J_per_g_K": 0.368, "mean_on_site_force_constant_N_per_m": {"La": 212, "O": 149}, "rms_displacement_along_one_axis_at_298_K_Å": null, "rms_displacement_along_one_axis_at_0_K_Å": null, "rms_displacement_by_axis_at_298_K_Å": null}, "ground_state": {"method": "r²SCAN", "program": "dft", "energy_above_hull_meV_per_atom": 78, "magnetic_order": "none"}, "notes_on_the_results": {"notes": ["No mode is imaginary at the wavevectors that were calculated. Between them the interpolation dips to 15i cm⁻¹ in a few modes, which is probably its own error.", "The optical frequencies at Γ are without the shift of the longitudinal modes, which takes none above the highest.", "The zone's boundary is listed only where a wave doubles the cell. The softest mode there has 88% of its kinetic energy on La and 12% on O, and moves the atoms mostly along b.", "The displacements are unsettled and may be far off, and the sums at 50 to 200 K are less sure than the rest, since they rest on the longest waves, which the interpolation makes too soft.", "The dispersion's lines are in the reciprocal axes of the conventional cell, and run from Γ up to the wave that doubles the primitive cell. A point with * is interpolated, which is least sure for the lowest branches, and can make a real mode imaginary. At ζ = 0 the longitudinal modes have their shift for that direction. Here the interpolation may well make the lowest modes too soft.", "The remaining notes are on the crystal's structure and ground state.", "The crystal lies 78 meV per atom above another structure of this formula, one built by analogy with a form of NdO₂, in space group C2/m."]}, "run_times": {"this_property": ["r²SCAN single point, 28 runs: from 10 s (6 atoms, 256 k-points) to 33 s (12 atoms, 128 k-points) on 4 vCPUs (AMD EPYC), summing to 12 min.", "r²SCAN single point, 31 runs (24 atoms, 64 k-points): 12 to 44 s each on 16 vCPUs, summing to 11 min.", "r²SCAN DFPT permittivity and Born charges with their ground state (6 atoms, 120 k-points, further k-points of its own for the field's response): 15 s on 4 vCPUs (AMD EPYC).", "phonopy, phonon spectrum and thermal properties from given force constants (6 atoms): 3 s on 4 vCPUs (AMD EPYC).", "phonopy, phonon density of states from given force constants (6 atoms): 2 s on 4 vCPUs (AMD EPYC).", "phonopy, phonon dispersion from given force constants (6 atoms): 1 s on 4 vCPUs (Intel Xeon).", "Together these used 3.7 vCPU-hours."]}}